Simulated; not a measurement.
{"material": "amorphous La₀.₅Y₀.₅O₀.₉₁N₀.₃₉ on GaN", "family": "amorphous insulators on GaN and silicon carbide", "design": {"channel": "GaN", "host": "La", "guest": "Y", "share": 0.5, "nitrogen": 0.3}, "what": "one periodic stack of amorphous La₀.₅Y₀.₅O₀.₉₁N₀.₃₉ and GaN(0001), with two interfaces", "formula": "Ga120La22Y22H18N140O45", "method": "Quenched from the melt with the learned potential PET-MAD, and partly relaxed in r²SCAN with the channel's inner planes held. The barriers use this stack's line-up, HSE06 edges for the channel, and dielectric-dependent PBE0 edges for the vibrating glass. The channel is two mirrored halves, whose backs are capped with hydrogen and face each other across a gap.", "check_against_measurements": {"summary": "Barriers for holes were compared with 18 photoemission values from three groups, mostly of simple oxides on GaN. A change of insulator within one group's values was 0.63 eV off, against 1.03 eV for predicting no change, but among the metal oxides alone it was hardly better than predicting no change. Barriers for electrons failed the same check (1.6 eV off, no better than no change), and oxynitrides, the interface's own dipole and the other properties are unchecked.", "properties": {"barrier for holes": {"bar": "missed, with an error in a change of 0.63 eV, where 0.5 was allowed and predicting no change gives 1.03", "least_change_taken_as_resolved": "0.65 eV"}}, "failed": {"barrier for electrons": "an error in a change of 1.63 eV, against a bar of 0.50 and 1.60 for predicting no change"}}, "known_limit": "Against 12 measured cases on GaN and SiC, ten of this method's conduction edges were within about 0.8 eV, as often high as low. MgO's was about 3 eV too low, and that of an oxide of Al and Ti 1.5 eV too high. So a change in the barrier for electrons between insulators was no better than predicting none.", "caveats": ["By our own rule, a cell is partly crystallised if its cations' strongest Bragg peak is over half a perfect crystal's. Glassy ones have 0.15 to 0.4 of it, and some lie between.", "The hybrid's gaps of these glasses can miss those of real films by about 2 eV either way. Silica's is 9.9 eV against a measured 8.9 (Afanas'ev and Stesmans, 2000), and MgO's barriers on GaN are 2.3 eV for holes and 0.1 for electrons, against a measured 1.2 and 2.8 (Supardan and colleagues, 2019)."], "against_photoemission": "This very pair wasn't compared. In the check's La₂O₃ on GaN, the barrier for holes is 0.97 eV below one group's measured value. Nitrogen moves the valence edge, and this design may miss by another amount.", "quench_ps": 13.8, "partly_crystallised": false, "strongest_bragg_peak_of_the_cations": 0.369, "barriers_ev": {"electrons": 0.906, "holes": -0.903}, "r2scan_gap_at_one_k_point_ev": 1.05, "largest_force_left_ev_angstrom": 0.502, "structure_from_learned_potential": {"lattice_angstrom": [[9.567, 5.524, 0.0], [-9.567, 5.524, 0.0], [0.0, 0.0, 48.764]], "sites_fractional": [["Ga", 0.0118, 0.5009, 0.5777], ["Ga", 0.1692, 0.8331, 0.5793], ["Ga", 0.0069, 0.0, 0.5766], ["Ga", 0.1649, 0.3314, 0.5672], ["Ga", 0.3304, 0.6667, 0.5678], ["Ga", 0.3519, 0.1742, 0.5745], ["Ga", 0.5035, 0.4998, 0.5767], ["Ga", 0.6719, 0.8414, 0.5768], ["Ga", 0.5016, 0.0079, 0.5665], ["Ga", 0.6774, 0.3409, 0.5789], ["Ga", 0.8336, 0.6673, 0.5764], ["Ga", 0.8394, 0.171, 0.5767], ["N", 0.1669, 0.6698, 0.5615], ["N", 0.3311, 0.999, 0.5605], ["N", 0.1766, 0.1689, 0.5629], ["N", 0.335, 0.5008, 0.5621], ["N", 0.5006, 0.8358, 0.5625], ["N", 0.5138, 0.3424, 0.5619], ["N", 0.6646, 0.6711, 0.5631], ["N", 0.8401, 0.0038, 0.5631], ["N", 0.6729, 0.1717, 0.5628], ["N", 0.8443, 0.5035, 0.5638], ["N", 0.0038, 0.8338, 0.5631], ["N", 0.0002, 0.3333, 0.5605], ["Ga", 0.1633, 0.6672, 0.5215], ["Ga", 0.3298, 0.9987, 0.5209], ["Ga", 0.1673, 0.1639, 0.5215], ["Ga", 0.3356, 0.4999, 0.5203], ["Ga", 0.5021, 0.8337, 0.5204], ["Ga", 0.5029, 0.3349, 0.5223], ["Ga", 0.6672, 0.6672, 0.5228], ["Ga", 0.8349, 0.0007, 0.5228], ["Ga", 0.6706, 0.1711, 0.5216], ["Ga", 0.8347, 0.5008, 0.5234], ["Ga", 0.0002, 0.8326, 0.523], ["Ga", 0.9978, 0.3339, 0.5208], ["N", 0.0, 0.5, 0.509], ["N", 0.1667, 0.8333, 0.509], ["N", 0.0, 0.0, 0.509], ["N", 0.1667, 0.3333, 0.509], ["N", 0.3333, 0.6667, 0.509], ["N", 0.3333, 0.1667, 0.509], ["N", 0.5, 0.5, 0.509], ["N", 0.6667, 0.8333, 0.509], ["N", 0.5, 0.0, 0.509], ["N", 0.6667, 0.3333, 0.509], ["N", 0.8333, 0.6667, 0.509], ["N", 0.8333, 0.1667, 0.509], ["Ga", 0.0, 0.5, 0.4689], ["Ga", 0.1667, 0.8333, 0.4689], ["Ga", 0.0, 0.0, 0.4689], ["Ga", 0.1667, 0.3333, 0.4689], ["Ga", 0.3333, 0.6667, 0.4689], ["Ga", 0.3333, 0.1667, 0.4689], ["Ga", 0.5, 0.5, 0.4689], ["Ga", 0.6667, 0.8333, 0.4689], ["Ga", 0.5, 0.0, 0.4689], ["Ga", 0.6667, 0.3333, 0.4689], ["Ga", 0.8333, 0.6667, 0.4689], ["Ga", 0.8333, 0.1667, 0.4689], ["N", 0.1667, 0.6667, 0.4557], ["N", 0.3333, 1.0, 0.4557], ["N", 0.1667, 0.1667, 0.4557], ["N", 0.3333, 0.5, 0.4557], ["N", 0.5, 0.8333, 0.4557], ["N", 0.5, 0.3333, 0.4557], ["N", 0.6667, 0.6667, 0.4557], ["N", 0.8333, 1.0, 0.4557], ["N", 0.6667, 0.1667, 0.4557], ["N", 0.8333, 0.5, 0.4557], ["N", 0.0, 0.8333, 0.4557], ["N", 1.0, 0.3333, 0.4557], ["Ga", 0.1667, 0.6667, 0.4156], ["Ga", 0.3333, 1.0, 0.4156], ["Ga", 0.1667, 0.1667, 0.4156], ["Ga", 0.3333, 0.5, 0.4156], ["Ga", 0.5, 0.8333, 0.4156], ["Ga", 0.5, 0.3333, 0.4156], ["Ga", 0.6667, 0.6667, 0.4156], ["Ga", 0.8333, 1.0, 0.4156], ["Ga", 0.6667, 0.1667, 0.4156], ["Ga", 0.8333, 0.5, 0.4156], ["Ga", 0.0, 0.8333, 0.4156], ["Ga", 1.0, 0.3333, 0.4156], ["N", 0.0, 0.5, 0.4025], ["N", 0.1667, 0.8333, 0.4025], ["N", 0.0, 0.0, 0.4025], ["N", 0.1667, 0.3333, 0.4025], ["N", 0.3333, 0.6667, 0.4025], ["N", 0.3333, 0.1667, 0.4025], ["N", 0.5, 0.5, 0.4025], ["N", 0.6667, 0.8333, 0.4025], ["N", 0.5, 0.0, 0.4025], ["N", 0.6667, 0.3333, 0.4025], ["N", 0.8333, 0.6667, 0.4025], ["N", 0.8333, 0.1667, 0.4025], ["Ga", 0.0, 0.5, 0.3623], ["Ga", 0.1667, 0.8333, 0.3623], ["Ga", 0.0, 0.0, 0.3623], ["Ga", 0.1667, 0.3333, 0.3623], ["Ga", 0.3333, 0.6667, 0.3623], ["Ga", 0.3333, 0.1667, 0.3623], ["Ga", 0.5, 0.5, 0.3623], ["Ga", 0.6667, 0.8333, 0.3623], ["Ga", 0.5, 0.0, 0.3623], ["Ga", 0.6667, 0.3333, 0.3623], ["Ga", 0.8333, 0.6667, 0.3623], ["Ga", 0.8333, 0.1667, 0.3623], ["N", 0.1667, 0.6667, 0.3492], ["N", 0.3333, 1.0, 0.3492], ["N", 0.1667, 0.1667, 0.3492], ["N", 0.3333, 0.5, 0.3492], ["N", 0.5, 0.8333, 0.3492], ["N", 0.5, 0.3333, 0.3492], ["N", 0.6667, 0.6667, 0.3492], ["N", 0.8333, 1.0, 0.3492], ["N", 0.6667, 0.1667, 0.3492], ["N", 0.8333, 0.5, 0.3492], ["N", 0.0, 0.8333, 0.3492], ["N", 1.0, 0.3333, 0.3492], ["H", 0.3333, 1.0, 0.3283], ["H", 0.1667, 0.1667, 0.3283], ["H", 0.3333, 0.5, 0.3283], ["H", 0.5, 0.8333, 0.3283], ["H", 0.6667, 0.6667, 0.3283], ["H", 0.6667, 0.1667, 0.3283], ["H", 0.8333, 0.5, 0.3283], ["H", 0.0, 0.8333, 0.3283], ["H", 1.0, 0.3333, 0.3283], ["Ga", 0.002, 0.498, 0.0078], ["Ga", 0.1759, 0.8535, 0.999], ["Ga", 0.9867, 0.996, 0.9961], ["Ga", 0.177, 0.3288, 0.9975], ["Ga", 0.3196, 0.6584, 0.9981], ["Ga", 0.32, 0.1415, 0.0006], ["Ga", 0.505, 0.509, 0.9982], ["Ga", 0.6685, 0.8364, 0.0088], ["Ga", 0.5177, 0.9976, 0.9981], ["Ga", 0.6544, 0.3254, 0.9973], ["Ga", 0.8434, 0.6657, 0.9986], ["Ga", 0.8406, 0.1822, 0.995], ["N", 0.1628, 0.6758, 0.0136], ["N", 0.3505, 0.9984, 0.0149], ["N", 0.1598, 0.1564, 0.0121], ["N", 0.3352, 0.4992, 0.012], ["N", 0.4923, 0.8214, 0.0138], ["N", 0.4895, 0.3298, 0.0105], ["N", 0.6759, 0.6682, 0.0129], ["N", 0.832, 0.0108, 0.0134], ["N", 0.6728, 0.1723, 0.012], ["N", 0.8271, 0.4917, 0.0123], ["N", 0.0006, 0.8369, 0.0122], ["N", 0.0125, 0.3344, 0.0132], ["Ga", 0.1684, 0.6704, 0.0539], ["Ga", 0.3358, 0.9998, 0.054], ["Ga", 0.1655, 0.1653, 0.0526], ["Ga", 0.3332, 0.4996, 0.0525], ["Ga", 0.4965, 0.8324, 0.054], ["Ga", 0.4983, 0.3324, 0.0522], ["Ga", 0.6676, 0.6646, 0.0539], ["Ga", 0.8366, 0.0046, 0.0536], ["Ga", 0.6677, 0.1673, 0.0522], ["Ga", 0.8303, 0.4985, 0.0536], ["Ga", 0.0005, 0.8345, 0.0525], ["Ga", 0.0013, 0.3305, 0.0536], ["N", 0.0, 0.5, 0.0664], ["N", 0.1667, 0.8333, 0.0664], ["N", 0.0, 0.0, 0.0664], ["N", 0.1667, 0.3333, 0.0664], ["N", 0.3333, 0.6667, 0.0664], ["N", 0.3333, 0.1667, 0.0664], ["N", 0.5, 0.5, 0.0664], ["N", 0.6667, 0.8333, 0.0664], ["N", 0.5, 0.0, 0.0664], ["N", 0.6667, 0.3333, 0.0664], ["N", 0.8333, 0.6667, 0.0664], ["N", 0.8333, 0.1667, 0.0664], ["Ga", 0.0, 0.5, 0.1065], ["Ga", 0.1667, 0.8333, 0.1065], ["Ga", 0.0, 0.0, 0.1065], ["Ga", 0.1667, 0.3333, 0.1065], ["Ga", 0.3333, 0.6667, 0.1065], ["Ga", 0.3333, 0.1667, 0.1065], ["Ga", 0.5, 0.5, 0.1065], ["Ga", 0.6667, 0.8333, 0.1065], ["Ga", 0.5, 0.0, 0.1065], ["Ga", 0.6667, 0.3333, 0.1065], ["Ga", 0.8333, 0.6667, 0.1065], ["Ga", 0.8333, 0.1667, 0.1065], ["N", 0.1667, 0.6667, 0.1196], ["N", 0.3333, 1.0, 0.1196], ["N", 0.1667, 0.1667, 0.1196], ["N", 0.3333, 0.5, 0.1196], ["N", 0.5, 0.8333, 0.1196], ["N", 0.5, 0.3333, 0.1196], ["N", 0.6667, 0.6667, 0.1196], ["N", 0.8333, 1.0, 0.1196], ["N", 0.6667, 0.1667, 0.1196], ["N", 0.8333, 0.5, 0.1196], ["N", 0.0, 0.8333, 0.1196], ["N", 1.0, 0.3333, 0.1196], ["Ga", 0.1667, 0.6667, 0.1598], ["Ga", 0.3333, 1.0, 0.1598], ["Ga", 0.1667, 0.1667, 0.1598], ["Ga", 0.3333, 0.5, 0.1598], ["Ga", 0.5, 0.8333, 0.1598], ["Ga", 0.5, 0.3333, 0.1598], ["Ga", 0.6667, 0.6667, 0.1598], ["Ga", 0.8333, 1.0, 0.1598], ["Ga", 0.6667, 0.1667, 0.1598], ["Ga", 0.8333, 0.5, 0.1598], ["Ga", 0.0, 0.8333, 0.1598], ["Ga", 1.0, 0.3333, 0.1598], ["N", 0.0, 0.5, 0.1729], ["N", 0.1667, 0.8333, 0.1729], ["N", 0.0, 0.0, 0.1729], ["N", 0.1667, 0.3333, 0.1729], ["N", 0.3333, 0.6667, 0.1729], ["N", 0.3333, 0.1667, 0.1729], ["N", 0.5, 0.5, 0.1729], ["N", 0.6667, 0.8333, 0.1729], ["N", 0.5, 0.0, 0.1729], ["N", 0.6667, 0.3333, 0.1729], ["N", 0.8333, 0.6667, 0.1729], ["N", 0.8333, 0.1667, 0.1729], ["Ga", 0.0, 0.5, 0.213], ["Ga", 0.1667, 0.8333, 0.213], ["Ga", 0.0, 0.0, 0.213], ["Ga", 0.1667, 0.3333, 0.213], ["Ga", 0.3333, 0.6667, 0.213], ["Ga", 0.3333, 0.1667, 0.213], ["Ga", 0.5, 0.5, 0.213], ["Ga", 0.6667, 0.8333, 0.213], ["Ga", 0.5, 0.0, 0.213], ["Ga", 0.6667, 0.3333, 0.213], ["Ga", 0.8333, 0.6667, 0.213], ["Ga", 0.8333, 0.1667, 0.213], ["N", 0.1667, 0.6667, 0.2262], ["N", 0.3333, 1.0, 0.2262], ["N", 0.1667, 0.1667, 0.2262], ["N", 0.3333, 0.5, 0.2262], ["N", 0.5, 0.8333, 0.2262], ["N", 0.5, 0.3333, 0.2262], ["N", 0.6667, 0.6667, 0.2262], ["N", 0.8333, 1.0, 0.2262], ["N", 0.6667, 0.1667, 0.2262], ["N", 0.8333, 0.5, 0.2262], ["N", 0.0, 0.8333, 0.2262], ["N", 1.0, 0.3333, 0.2262], ["H", 0.3333, 1.0, 0.2471], ["H", 0.1667, 0.1667, 0.2471], ["H", 0.3333, 0.5, 0.2471], ["H", 0.5, 0.8333, 0.2471], ["H", 0.6667, 0.6667, 0.2471], ["H", 0.6667, 0.1667, 0.2471], ["H", 0.8333, 0.5, 0.2471], ["H", 0.0, 0.8333, 0.2471], ["H", 1.0, 0.3333, 0.2471], ["N", 0.0312, 0.8715, 0.8491], ["O", 0.8163, 0.762, 0.7333], ["La", 0.2448, 0.4515, 0.6366], ["O", 0.9933, 0.1343, 0.8372], ["Y", 0.4675, 0.1725, 0.759], ["O", 0.0389, 0.6998, 0.7283], ["O", 0.1372, 0.4308, 0.9128], ["O", 0.0312, 0.0516, 0.719], ["N", 0.3959, 0.6761, 0.6519], ["N", 0.2569, 0.7891, 0.7894], ["O", 0.6067, 0.3106, 0.9589], ["La", 0.1694, 0.7249, 0.6902], ["O", 0.5523, 0.534, 0.7981], ["N", 0.3962, 0.8594, 0.8498], ["Y", 0.5632, 0.9288, 0.8829], ["Y", 0.4938, 0.858, 0.7473], ["O", 0.0815, 0.4886, 0.6112], ["Y", 0.6758, 0.5125, 0.9345], ["O", 0.9468, 0.5979, 0.6697], ["La", 0.8843, 0.6105, 0.8766], ["Y", 0.7981, 0.2991, 0.7631], ["O", 0.4063, 0.1653, 0.6094], ["La", 0.7698, 0.5272, 0.7122], ["N", 0.6073, 0.1848, 0.7992], ["O", 0.7101, 0.3537, 0.6158], ["O", 0.8673, 0.1976, 0.6132], ["La", 0.62, 0.6738, 0.6416], ["O", 0.2252, 0.4926, 0.785], ["N", 0.1937, 0.8398, 0.617], ["La", 0.7474, 0.0461, 0.8141], ["O", 0.7, 0.3201, 0.6806], ["La", 0.3988, 0.0205, 0.8183], ["Y", 0.6804, 0.18, 0.9353], ["La", 0.4023, 0.6986, 0.8134], ["Y", 0.6875, 0.7137, 0.7718], ["O", 0.0003, 0.8786, 0.7883], ["Y", 0.6343, 0.0978, 0.6933], ["La", 0.4265, 0.8766, 0.6314], ["O", 0.8027, 0.4376, 0.9125], ["Y", 0.125, 0.6003, 0.758], ["O", 0.5837, 0.5188, 0.6799], ["La", 0.2301, 0.9596, 0.8794], ["Y", 0.364, 0.415, 0.7678], ["N", 0.1139, 0.7364, 0.9072], ["Y", 0.6807, 0.4257, 0.8046], ["O", 0.8691, 0.6438, 0.9612], ["O", 0.7805, 0.0486, 0.9109], ["O", 0.5975, 0.876, 0.7081], ["La", 0.2322, 0.6211, 0.8792], ["O", 0.8033, 0.6663, 0.613], ["O", 0.3029, 0.1965, 0.7849], ["O", 0.6055, 0.0976, 0.739], ["Y", 0.0534, 0.8896, 0.7452], ["La", 0.0403, 0.2871, 0.7103], ["La", 0.3296, 0.187, 0.9362], ["O", 0.4675, 0.0495, 0.6614], ["O", 0.5021, 0.6336, 0.7476], ["La", 0.6798, 0.8487, 0.942], ["N", 0.9197, 0.5085, 0.7916], ["N", 0.8872, 0.2675, 0.9589], ["O", 0.318, 0.1538, 0.8452], ["Y", 0.0068, 0.8525, 0.937], ["O", 0.2953, 0.6922, 0.7256], ["O", 0.9131, 0.2224, 0.7872], ["La", 0.8909, 0.3717, 0.6484], ["N", 0.918, 0.9721, 0.9593], ["Y", 0.0024, 0.176, 0.9346], ["O", 0.2148, 0.3026, 0.9594], ["La", 0.5407, 0.322, 0.6475], ["O", 0.9571, 0.4109, 0.7327], ["N", 0.5744, 0.9798, 0.9615], ["N", 0.8417, 0.131, 0.6774], ["Y", 0.3437, 0.52, 0.9358], ["La", 0.0551, 0.3876, 0.8193], ["Y", 0.8575, 0.0279, 0.6377], ["O", 0.2987, 0.5, 0.8456], ["O", 0.8095, 0.7367, 0.9091], ["La", 0.4224, 0.5813, 0.7036], ["O", 0.0282, 0.0131, 0.6145], ["La", 0.2575, 0.1521, 0.7015], ["O", 0.2886, 0.2502, 0.6563], ["Y", 0.8149, 0.9151, 0.7025], ["O", 0.4739, 0.0565, 0.9078], ["N", 0.2296, 0.9811, 0.9652], ["Y", 0.0514, 0.7226, 0.813], ["Y", 0.1203, 0.0661, 0.8164], ["O", 0.6555, 0.8779, 0.6136], ["O", 0.6658, 0.4697, 0.8491], ["N", 0.4532, 0.7398, 0.9103], ["Y", 0.966, 0.7643, 0.6437], ["O", 0.4578, 0.4006, 0.9097], ["N", 0.6368, 0.3908, 0.7522], ["Y", 0.2245, 0.0484, 0.6346], ["O", 0.2872, 0.019, 0.733], ["O", 0.1478, 0.9208, 0.6722], ["La", 0.439, 0.3941, 0.8607], ["O", 0.1155, 0.4445, 0.6738], ["Y", 0.9152, 0.9701, 0.8728], ["La", 0.3451, 0.8505, 0.941], ["O", 0.0483, 0.5744, 0.8474], ["N", 0.1162, 0.0594, 0.908], ["O", 0.7151, 0.9215, 0.8548], ["N", 0.6115, 0.8567, 0.7861], ["O", 0.54, 0.5707, 0.9609], ["N", 0.281, 0.3603, 0.7233], ["La", 0.0113, 0.5088, 0.9409], ["N", 0.2527, 0.6236, 0.9616], ["O", 0.4639, 0.4764, 0.6134], ["N", 0.8275, 0.8397, 0.662]]}, "structure_after_r2scan": {"lattice_angstrom": [[9.567, 5.524, 0.0], [-9.567, 5.524, 0.0], [0.0, 0.0, 48.764]], "sites_fractional": [["Ga", 0.0124, 0.4974, 0.5748], ["Ga", 0.1611, 0.8291, 0.5795], ["Ga", 0.0038, 0.0024, 0.5771], ["Ga", 0.1593, 0.3453, 0.5731], ["Ga", 0.3212, 0.6565, 0.5699], ["Ga", 0.3467, 0.1734, 0.5755], ["Ga", 0.4987, 0.496, 0.5764], ["Ga", 0.6656, 0.8387, 0.5771], ["Ga", 0.4952, 0.0049, 0.5686], ["Ga", 0.6754, 0.3382, 0.5796], ["Ga", 0.8304, 0.6669, 0.5771], ["Ga", 0.8361, 0.1695, 0.5775], ["N", 0.1646, 0.6705, 0.5607], ["N", 0.3259, 0.9977, 0.5611], ["N", 0.173, 0.1766, 0.5647], ["N", 0.3355, 0.4992, 0.5607], ["N", 0.4927, 0.8314, 0.5632], ["N", 0.5116, 0.3386, 0.5623], ["N", 0.6617, 0.6692, 0.5633], ["N", 0.8346, 0.0014, 0.5635], ["N", 0.668, 0.1678, 0.5634], ["N", 0.8421, 0.5027, 0.5642], ["N", 0.9988, 0.8344, 0.5632], ["N", 0.9906, 0.3267, 0.5591], ["Ga", 0.1647, 0.6679, 0.5213], ["Ga", 0.3296, 0.9987, 0.5215], ["Ga", 0.1672, 0.1675, 0.5232], ["Ga", 0.3344, 0.4987, 0.5209], ["Ga", 0.5004, 0.8326, 0.5214], ["Ga", 0.5025, 0.3343, 0.5227], ["Ga", 0.6663, 0.6669, 0.5231], ["Ga", 0.8344, 0.0008, 0.5232], ["Ga", 0.6698, 0.17, 0.5224], ["Ga", 0.8345, 0.5006, 0.5236], ["Ga", 0.9997, 0.8331, 0.5233], ["Ga", 0.9983, 0.3324, 0.5207], ["N", 0.0, 0.5, 0.509], ["N", 0.1667, 0.8333, 0.509], ["N", 0.0, 0.0, 0.509], ["N", 0.1667, 0.3333, 0.509], ["N", 0.3333, 0.6667, 0.509], ["N", 0.3333, 0.1667, 0.509], ["N", 0.5, 0.5, 0.509], ["N", 0.6667, 0.8333, 0.509], ["N", 0.5, 0.0, 0.509], ["N", 0.6667, 0.3333, 0.509], ["N", 0.8333, 0.6667, 0.509], ["N", 0.8333, 0.1667, 0.509], ["Ga", 0.0, 0.5, 0.4689], ["Ga", 0.1667, 0.8333, 0.4689], ["Ga", 0.0, 0.0, 0.4689], ["Ga", 0.1667, 0.3333, 0.4689], ["Ga", 0.3333, 0.6667, 0.4689], ["Ga", 0.3333, 0.1667, 0.4689], ["Ga", 0.5, 0.5, 0.4689], ["Ga", 0.6667, 0.8333, 0.4689], ["Ga", 0.5, 0.0, 0.4689], ["Ga", 0.6667, 0.3333, 0.4689], ["Ga", 0.8333, 0.6667, 0.4689], ["Ga", 0.8333, 0.1667, 0.4689], ["N", 0.1667, 0.6667, 0.4557], ["N", 0.3333, 1.0, 0.4557], ["N", 0.1667, 0.1667, 0.4557], ["N", 0.3333, 0.5, 0.4557], ["N", 0.5, 0.8333, 0.4557], ["N", 0.5, 0.3333, 0.4557], ["N", 0.6667, 0.6667, 0.4557], ["N", 0.8333, 1.0, 0.4557], ["N", 0.6667, 0.1667, 0.4557], ["N", 0.8333, 0.5, 0.4557], ["N", 0.0, 0.8333, 0.4557], ["N", 1.0, 0.3333, 0.4557], ["Ga", 0.1667, 0.6667, 0.4156], ["Ga", 0.3333, 1.0, 0.4156], ["Ga", 0.1667, 0.1667, 0.4156], ["Ga", 0.3333, 0.5, 0.4156], ["Ga", 0.5, 0.8333, 0.4156], ["Ga", 0.5, 0.3333, 0.4156], ["Ga", 0.6667, 0.6667, 0.4156], ["Ga", 0.8333, 1.0, 0.4156], ["Ga", 0.6667, 0.1667, 0.4156], ["Ga", 0.8333, 0.5, 0.4156], ["Ga", 0.0, 0.8333, 0.4156], ["Ga", 1.0, 0.3333, 0.4156], ["N", 0.0, 0.5, 0.4025], ["N", 0.1667, 0.8333, 0.4025], ["N", 0.0, 0.0, 0.4025], ["N", 0.1667, 0.3333, 0.4025], ["N", 0.3333, 0.6667, 0.4025], ["N", 0.3333, 0.1667, 0.4025], ["N", 0.5, 0.5, 0.4025], ["N", 0.6667, 0.8333, 0.4025], ["N", 0.5, 0.0, 0.4025], ["N", 0.6667, 0.3333, 0.4025], ["N", 0.8333, 0.6667, 0.4025], ["N", 0.8333, 0.1667, 0.4025], ["Ga", 0.0, 0.5, 0.3623], ["Ga", 0.1667, 0.8333, 0.3623], ["Ga", 0.0, 0.0, 0.3623], ["Ga", 0.1667, 0.3333, 0.3623], ["Ga", 0.3333, 0.6667, 0.3623], ["Ga", 0.3333, 0.1667, 0.3623], ["Ga", 0.5, 0.5, 0.3623], ["Ga", 0.6667, 0.8333, 0.3623], ["Ga", 0.5, 0.0, 0.3623], ["Ga", 0.6667, 0.3333, 0.3623], ["Ga", 0.8333, 0.6667, 0.3623], ["Ga", 0.8333, 0.1667, 0.3623], ["N", 0.1667, 0.6667, 0.3492], ["N", 0.3333, 1.0, 0.3492], ["N", 0.1667, 0.1667, 0.3492], ["N", 0.3333, 0.5, 0.3492], ["N", 0.5, 0.8333, 0.3492], ["N", 0.5, 0.3333, 0.3492], ["N", 0.6667, 0.6667, 0.3492], ["N", 0.8333, 1.0, 0.3492], ["N", 0.6667, 0.1667, 0.3492], ["N", 0.8333, 0.5, 0.3492], ["N", 0.0, 0.8333, 0.3492], ["N", 1.0, 0.3333, 0.3492], ["H", 0.3333, 1.0, 0.3283], ["H", 0.1667, 0.1667, 0.3283], ["H", 0.3333, 0.5, 0.3283], ["H", 0.5, 0.8333, 0.3283], ["H", 0.6667, 0.6667, 0.3283], ["H", 0.6667, 0.1667, 0.3283], ["H", 0.8333, 0.5, 0.3283], ["H", 0.0, 0.8333, 0.3283], ["H", 1.0, 0.3333, 0.3283], ["Ga", 0.0032, 0.4987, 0.0066], ["Ga", 0.1717, 0.8528, 0.9995], ["Ga", 0.9828, 0.9947, 0.9964], ["Ga", 0.1728, 0.3272, 0.9979], ["Ga", 0.3161, 0.6576, 0.9981], ["Ga", 0.3162, 0.1399, 1.0], ["Ga", 0.5001, 0.5077, 0.9985], ["Ga", 0.6686, 0.8377, 0.0073], ["Ga", 0.513, 0.9957, 0.998], ["Ga", 0.6521, 0.3247, 0.9977], ["Ga", 0.839, 0.6635, 0.9991], ["Ga", 0.8364, 0.1811, 0.9955], ["N", 0.161, 0.6765, 0.0142], ["N", 0.3475, 0.9981, 0.0151], ["N", 0.1574, 0.1555, 0.0124], ["N", 0.3313, 0.4981, 0.0123], ["N", 0.4916, 0.8203, 0.0136], ["N", 0.4871, 0.3296, 0.0108], ["N", 0.6726, 0.6676, 0.0129], ["N", 0.8296, 0.0111, 0.014], ["N", 0.6683, 0.1703, 0.0124], ["N", 0.8269, 0.4906, 0.0124], ["N", 0.9962, 0.835, 0.0126], ["N", 0.0098, 0.334, 0.0133], ["Ga", 0.1678, 0.6702, 0.0538], ["Ga", 0.3358, 1.0, 0.0538], ["Ga", 0.1651, 0.1651, 0.0524], ["Ga", 0.3326, 0.4995, 0.0524], ["Ga", 0.4967, 0.8321, 0.0535], ["Ga", 0.4975, 0.3322, 0.0519], ["Ga", 0.6673, 0.6652, 0.0535], ["Ga", 0.8357, 0.0042, 0.0535], ["Ga", 0.6671, 0.167, 0.0521], ["Ga", 0.8306, 0.4982, 0.0532], ["Ga", 0.9998, 0.8342, 0.0525], ["Ga", 0.0011, 0.3307, 0.0533], ["N", 0.0, 0.5, 0.0664], ["N", 0.1667, 0.8333, 0.0664], ["N", 0.0, 0.0, 0.0664], ["N", 0.1667, 0.3333, 0.0664], ["N", 0.3333, 0.6667, 0.0664], ["N", 0.3333, 0.1667, 0.0664], ["N", 0.5, 0.5, 0.0664], ["N", 0.6667, 0.8333, 0.0664], ["N", 0.5, 0.0, 0.0664], ["N", 0.6667, 0.3333, 0.0664], ["N", 0.8333, 0.6667, 0.0664], ["N", 0.8333, 0.1667, 0.0664], ["Ga", 0.0, 0.5, 0.1065], ["Ga", 0.1667, 0.8333, 0.1065], ["Ga", 0.0, 0.0, 0.1065], ["Ga", 0.1667, 0.3333, 0.1065], ["Ga", 0.3333, 0.6667, 0.1065], ["Ga", 0.3333, 0.1667, 0.1065], ["Ga", 0.5, 0.5, 0.1065], ["Ga", 0.6667, 0.8333, 0.1065], ["Ga", 0.5, 0.0, 0.1065], ["Ga", 0.6667, 0.3333, 0.1065], ["Ga", 0.8333, 0.6667, 0.1065], ["Ga", 0.8333, 0.1667, 0.1065], ["N", 0.1667, 0.6667, 0.1196], ["N", 0.3333, 1.0, 0.1196], ["N", 0.1667, 0.1667, 0.1196], ["N", 0.3333, 0.5, 0.1196], ["N", 0.5, 0.8333, 0.1196], ["N", 0.5, 0.3333, 0.1196], ["N", 0.6667, 0.6667, 0.1196], ["N", 0.8333, 1.0, 0.1196], ["N", 0.6667, 0.1667, 0.1196], ["N", 0.8333, 0.5, 0.1196], ["N", 0.0, 0.8333, 0.1196], ["N", 1.0, 0.3333, 0.1196], ["Ga", 0.1667, 0.6667, 0.1598], ["Ga", 0.3333, 1.0, 0.1598], ["Ga", 0.1667, 0.1667, 0.1598], ["Ga", 0.3333, 0.5, 0.1598], ["Ga", 0.5, 0.8333, 0.1598], ["Ga", 0.5, 0.3333, 0.1598], ["Ga", 0.6667, 0.6667, 0.1598], ["Ga", 0.8333, 1.0, 0.1598], ["Ga", 0.6667, 0.1667, 0.1598], ["Ga", 0.8333, 0.5, 0.1598], ["Ga", 0.0, 0.8333, 0.1598], ["Ga", 1.0, 0.3333, 0.1598], ["N", 0.0, 0.5, 0.1729], ["N", 0.1667, 0.8333, 0.1729], ["N", 0.0, 0.0, 0.1729], ["N", 0.1667, 0.3333, 0.1729], ["N", 0.3333, 0.6667, 0.1729], ["N", 0.3333, 0.1667, 0.1729], ["N", 0.5, 0.5, 0.1729], ["N", 0.6667, 0.8333, 0.1729], ["N", 0.5, 0.0, 0.1729], ["N", 0.6667, 0.3333, 0.1729], ["N", 0.8333, 0.6667, 0.1729], ["N", 0.8333, 0.1667, 0.1729], ["Ga", 0.0, 0.5, 0.213], ["Ga", 0.1667, 0.8333, 0.213], ["Ga", 0.0, 0.0, 0.213], ["Ga", 0.1667, 0.3333, 0.213], ["Ga", 0.3333, 0.6667, 0.213], ["Ga", 0.3333, 0.1667, 0.213], ["Ga", 0.5, 0.5, 0.213], ["Ga", 0.6667, 0.8333, 0.213], ["Ga", 0.5, 0.0, 0.213], ["Ga", 0.6667, 0.3333, 0.213], ["Ga", 0.8333, 0.6667, 0.213], ["Ga", 0.8333, 0.1667, 0.213], ["N", 0.1667, 0.6667, 0.2262], ["N", 0.3333, 1.0, 0.2262], ["N", 0.1667, 0.1667, 0.2262], ["N", 0.3333, 0.5, 0.2262], ["N", 0.5, 0.8333, 0.2262], ["N", 0.5, 0.3333, 0.2262], ["N", 0.6667, 0.6667, 0.2262], ["N", 0.8333, 1.0, 0.2262], ["N", 0.6667, 0.1667, 0.2262], ["N", 0.8333, 0.5, 0.2262], ["N", 0.0, 0.8333, 0.2262], ["N", 1.0, 0.3333, 0.2262], ["H", 0.3333, 1.0, 0.2471], ["H", 0.1667, 0.1667, 0.2471], ["H", 0.3333, 0.5, 0.2471], ["H", 0.5, 0.8333, 0.2471], ["H", 0.6667, 0.6667, 0.2471], ["H", 0.6667, 0.1667, 0.2471], ["H", 0.8333, 0.5, 0.2471], ["H", 0.0, 0.8333, 0.2471], ["H", 1.0, 0.3333, 0.2471], ["N", 0.0032, 0.8619, 0.8505], ["O", 0.7925, 0.7438, 0.7348], ["La", 0.2389, 0.4231, 0.6393], ["O", 0.968, 0.1258, 0.8378], ["Y", 0.4377, 0.1492, 0.7583], ["O", 0.0181, 0.6935, 0.7306], ["O", 0.122, 0.4257, 0.9134], ["O", 0.004, 0.0365, 0.7213], ["N", 0.382, 0.6542, 0.6532], ["N", 0.2211, 0.7616, 0.7906], ["O", 0.6024, 0.309, 0.9599], ["La", 0.1814, 0.7725, 0.6954], ["O", 0.514, 0.5064, 0.7999], ["N", 0.3733, 0.844, 0.85], ["Y", 0.5377, 0.9207, 0.8824], ["Y", 0.4737, 0.8378, 0.7486], ["O", 0.1393, 0.4781, 0.601], ["Y", 0.6593, 0.5064, 0.9349], ["O", 0.9391, 0.589, 0.6724], ["La", 0.8553, 0.6022, 0.8759], ["Y", 0.7641, 0.2773, 0.7633], ["O", 0.3991, 0.1518, 0.6101], ["La", 0.7653, 0.5181, 0.7137], ["N", 0.5722, 0.1616, 0.7995], ["O", 0.7061, 0.3468, 0.6164], ["O", 0.876, 0.2027, 0.614], ["La", 0.6102, 0.6666, 0.6416], ["O", 0.1918, 0.4665, 0.7851], ["N", 0.1696, 0.8186, 0.6175], ["La", 0.7147, 0.0258, 0.8138], ["O", 0.6711, 0.2924, 0.6803], ["La", 0.3612, 0.9945, 0.8178], ["Y", 0.6662, 0.1731, 0.9358], ["La", 0.3715, 0.6733, 0.8129], ["Y", 0.6567, 0.685, 0.7728], ["O", 0.9678, 0.8564, 0.7901], ["Y", 0.6041, 0.0696, 0.6944], ["La", 0.4015, 0.8435, 0.632], ["O", 0.7863, 0.4343, 0.9123], ["Y", 0.0979, 0.5822, 0.7577], ["O", 0.5689, 0.5098, 0.6793], ["La", 0.2002, 0.9481, 0.8788], ["Y", 0.3319, 0.3907, 0.7678], ["N", 0.0985, 0.7323, 0.9087], ["Y", 0.6477, 0.4, 0.8053], ["O", 0.8583, 0.6383, 0.9618], ["O", 0.7747, 0.0433, 0.9106], ["O", 0.5761, 0.8531, 0.7098], ["La", 0.2078, 0.6117, 0.8786], ["O", 0.7947, 0.6584, 0.6134], ["O", 0.261, 0.1611, 0.7818], ["O", 0.5792, 0.0761, 0.7398], ["Y", 0.0267, 0.8796, 0.7476], ["La", 0.0107, 0.2679, 0.7129], ["La", 0.3136, 0.1808, 0.9349], ["O", 0.4164, 0.9824, 0.667], ["O", 0.4712, 0.6115, 0.7492], ["La", 0.6656, 0.84, 0.9394], ["N", 0.8857, 0.4838, 0.7929], ["N", 0.8753, 0.2631, 0.9597], ["O", 0.289, 0.1434, 0.8436], ["Y", 0.9913, 0.8455, 0.9376], ["O", 0.2736, 0.681, 0.7271], ["O", 0.8824, 0.2018, 0.7865], ["La", 0.8696, 0.3522, 0.6528], ["N", 0.9023, 0.9645, 0.9607], ["Y", 0.9881, 0.1698, 0.9356], ["O", 0.2035, 0.2983, 0.96], ["La", 0.5305, 0.3217, 0.6469], ["O", 0.9184, 0.3976, 0.7323], ["N", 0.5617, 0.9745, 0.9615], ["N", 0.8135, 0.1087, 0.6789], ["Y", 0.3275, 0.5149, 0.9356], ["La", 0.0191, 0.3709, 0.8188], ["Y", 0.8462, 0.0197, 0.6385], ["O", 0.2732, 0.4855, 0.8463], ["O", 0.7868, 0.7265, 0.9114], ["La", 0.4012, 0.5679, 0.7042], ["O", 0.0204, 0.0102, 0.6149], ["La", 0.2302, 0.1406, 0.7018], ["O", 0.285, 0.2355, 0.6566], ["Y", 0.7926, 0.897, 0.703], ["O", 0.4618, 0.0518, 0.9085], ["N", 0.2197, 0.98, 0.9664], ["Y", 0.0162, 0.6997, 0.813], ["Y", 0.0879, 0.0489, 0.8167], ["O", 0.6462, 0.8727, 0.6139], ["O", 0.6431, 0.4574, 0.8492], ["N", 0.4343, 0.7351, 0.9108], ["Y", 0.9512, 0.749, 0.6454], ["O", 0.4427, 0.3985, 0.9099], ["N", 0.6038, 0.369, 0.7532], ["Y", 0.2115, 0.0329, 0.6342], ["O", 0.2592, 0.9855, 0.729], ["O", 0.1206, 0.9228, 0.6725], ["La", 0.4123, 0.383, 0.8595], ["O", 0.0844, 0.3931, 0.6724], ["Y", 0.8932, 0.9735, 0.8734], ["La", 0.3299, 0.8451, 0.9408], ["O", 0.0178, 0.5623, 0.8486], ["N", 0.1012, 0.0538, 0.9092], ["O", 0.6933, 0.9149, 0.8558], ["N", 0.5866, 0.8328, 0.7872], ["O", 0.5267, 0.5674, 0.9614], ["N", 0.2512, 0.3448, 0.7236], ["La", 0.9931, 0.504, 0.9396], ["N", 0.2355, 0.6166, 0.9627], ["O", 0.4572, 0.4631, 0.6129], ["N", 0.8132, 0.8307, 0.6622]]}, "definitions": "The barrier for holes is the channel's valence edge less the insulator's, and that for electrons is the insulator's conduction edge less the channel's. By our own rule, the glass's valence edge passes over one filled level for every 20 anions, which in oxides usually puts it 0.2 to 0.7 eV under the highest, and with nitrogen can put it further. Its conduction edge passes over up to as many empty levels that are spread over fewer than ten atoms.", "run_times": ["r²SCAN and HSE06 on the channel's crystal (4 atoms): 11 s on 16 vCPUs (Intel Xeon).", "melt, quench and vibrations of the glass with PET-MAD, 6 runs (97 atoms): 1,298 to 1,517 s each on 4 vCPUs (AMD EPYC).", "r²SCAN relaxation of the glass in the DFT code, 6 runs (97 atoms): 218 to 1,048 s each on 16 vCPUs (AMD EPYC, Intel Xeon).", "levels of the glass in the DFT code, once with HSE06 and twice with dielectric-dependent PBE0, 6 runs (97 atoms): 359 to 1,038 s each on 16 vCPUs (Intel Xeon).", "melt and quench of the insulator on the channel with PET-MAD, 10 runs (277 atoms): 1,206 to 1,757 s each on 16 vCPUs (AMD EPYC).", "r²SCAN relaxation of the stack in the DFT code, 10 runs (367 atoms): 575 to 2,028 s each on 16 vCPUs (AMD EPYC, Intel Xeon)."]}